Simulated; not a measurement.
{"formula": "Pu4ZrO10", "space_group": "R-3m", "property": "Bader charges", "method": {"name": "r²SCAN+U (U = 1 eV on Pu), with Bader's analysis of the density", "program": "our DFT code", "known_error": "In our tests on over 100 crystals, our DFT code's and VASP's mean charges of an element differed by 0.01 e in the median, and by about 0.3 e at most, in perchlorates, where our DFT code's match a calculation with all the electrons."}, "notes": ["Sites are numbered by element in the order of the structure's list, and are given only where an element's atoms differ by 0.05 e or more.", "A Bader charge is not an oxidation state: in a salt it's usually smaller, and in an alloy it also counts how the atoms share the space.", "Our own script averages the atoms' charges, and gives any maximum of the density on a bond between two like atoms of a non-metal or metalloid to those atoms.", "The values leave out spin–orbit coupling.", "The remaining notes are on the crystal's structure and ground state.", "r²SCAN+U can choose the wrong magnetic order, or give one to a crystal that really has none."], "caution": "The crystal's structure or ground state is in some doubt; see the notes after the results.", "structure": {"cell": {"a": 3.791, "c": 46.175}, "sites": [["Pu", "6c", 0, 0, 0.2011], ["Pu", "6c", 0, 0, 0.3973], ["Zr", "3a", 0, 0, 0], ["O", "6c", 0, 0, 0.0465], ["O", "6c", 0, 0, 0.1489], ["O", "6c", 0, 0, 0.2524], ["O", "6c", 0, 0, 0.3475], ["O", "6c", 0, 0, 0.4487]], "relaxed_in": "r²SCAN+U (U = 1 eV on Pu)", "starting_structure": "a calculated one from the Alexandria database"}, "values": {"mean_charges_e": {"Pu": 2.51, "Zr": 2.71, "O": -1.28}, "charges_of_unlike_sites_e": {"O1": -1.29, "O2": -1.26, "O3": -1.27, "O4": -1.32, "O5": -1.25}, "mean_basin_volumes_Å3": {"Pu": 15.1, "Zr": 10.2, "O": 12.1}}, "ground_state": {"method": "r²SCAN+U", "program": "our DFT code", "energy_above_hull_meV_per_atom": 29, "magnetic_order": "antiferromagnetic"}, "notes_on_the_results": {"notes": ["The remaining notes are on the crystal's structure and ground state.", "The ground state's moments on plutonium are the spins alone, without the orbital moments that spin–orbit coupling brings. The real moments on plutonium, and their order, may be quite different, or they may vanish.", "In rougher runs, whose k-points may differ, another magnetic order lies only 2.6 meV per Pu above the one that is given, and has a gap in r²SCAN+U that is about 0.4 eV wider.", "An order of the f orbitals shifts atoms by up to 0.06 Å, which is averaged out in the structure that is given."]}, "run_times": {"this_property": ["Our DFT code, r²SCAN+U single point with Bader charges (15 atoms, 200 k-points, spin-polarised): 4.3 min on 16 vCPUs (Intel Xeon)."]}}